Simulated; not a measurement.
{"material": "amorphous Al₆₆Si₃₄ oxide", "family": "silicate glasses and oxynitrides", "design": {"base": "Al", "second": "Si", "second_percent": 34, "third": null, "third_percent": 0, "fourth": null, "fourth_percent": 0, "nitrogen": 0}, "nominal_atomic_percent": {"Al": 24.72, "O": 62.55, "Si": 12.73}, "method": "One cell of this glass, which learned potentials quenched from the melt and DFT then relaxed. One cell's values scatter about the glass's. Springs kept the hot anions from pairing. So fast a quench leaves more disorder than a real glass has, and the composition may really crystallise or unmix. VASP then calculated the cells in r²SCAN+rVV10 at one k-point, without spin. A cell counts as relaxed if no force is over 0.15 eV/Å. A learned potential proposes how the ions follow a strain or a field, and directions in which it slides are pinned. That can leave one cell's modulus a fifth too high. The moduli are Voigt's averages, an upper bound. Neighbours are counted within 1.32 times the cation's usual distance to its three nearest anions, and their means are over the cations. The mean bond length averages each kind of bond's median. The formation energy is from the elements' crystals and molecules, whose runs had their own cutoff and k-meshes, with no correction. The electrons' responses are plain r²SCAN's. The spectrum is of independent electrons on a finer mesh, with the empty bands raised by HSE06's shift. Tauc's line is fitted where α is 30,000 to 200,000 per cm, and no gap is given where it ends well below the cells' lowest transitions. The index is at 633 nm, from ε∞ in a finite field, with that spectrum's dispersion.", "check_against_measurements": {"summary": "Against measurements on dense films and bulk glasses of oxides and oxynitrides, this method's mean error, and its root-mean-square error in a change, were: density 1% low and 5% (45 cases); Young's modulus 18% low and 21% (29 cases); index 1% high and 3% (34 cases); dielectric constant κ 3% low and 37% (76 cases); Tauc gap 13% low and 23% (31 cases, and 1 with no value). Over amorphous materials of all sorts, they were 1% high and 2% for 50 bond lengths, and 1% high and 13% for 53 coordination numbers. No formation energy or thermal conductivity was compared.", "properties": {"density": {"bar": "met", "least_change_taken_as_resolved": "12%"}, "Young's modulus": {"bar": "missed, with an error in a change of 21% (23% among films), against a bar of 11% and 64% for predicting no change", "least_change_taken_as_resolved": "26%"}, "refractive index": {"bar": "missed, with an error in a change of 4.1% among films, against a bar of 3.5% and 19% for predicting no change", "least_change_taken_as_resolved": "7%"}, "dielectric constant κ": {"bar": "missed, with an error in a change of 37% (45% among films), against a bar of 15% and 90% for predicting no change", "least_change_taken_as_resolved": "57%"}, "Tauc gap": {"bar": "missed, with an error in a change of 23%, against a bar of 9% and 39% for predicting no change", "least_change_taken_as_resolved": "26%"}, "mean bond length": {"bar": "missed, with an error in a change of 2.7% among films, against a bar of 2% and 22% for predicting no change", "least_change_taken_as_resolved": "4%"}, "mean coordination number": {"bar": "missed, with an error in a change of 13% (15% among films), against a bar of 10% and 69% for predicting no change", "least_change_taken_as_resolved": "17%"}}}, "atoms_in_the_cell": {"Al": 24, "O": 60, "Si": 12}, "density_g_per_cm3": 2.851, "youngs_modulus_gpa": 125.743, "mean_coordination": 4.194, "mean_bond_length_angstrom": 1.732, "formation_energy_ev_per_atom": -3.112, "bulk_modulus_gpa": 89.272, "shear_modulus_gpa": 49.691, "failures": [], "structure_from_the_learned_potential": {"cubic_cell_side_angstrom": 10.445, "positions_angstrom": {"Al": [[8.31, 1.163, 10.13], [7.321, 0.018, 3.522], [2.224, 4.542, 1.966], [1.44, 7.765, 1.295], [6.481, 4.737, 6.928], [9.73, 10.075, 6.151], [2.199, 3.655, 4.95], [5.905, 2.703, 0.577], [0.073, 10.118, 3.022], [9.405, 4.625, 6.342], [8.881, 7.208, 6.958], [4.603, 1.173, 8.311], [10.041, 5.062, 3.435], [3.312, 1.398, 2.167], [5.624, 0.015, 0.756], [1.626, 6.28, 6.889], [6.075, 8.218, 3.325], [7.604, 3.148, 4.456], [8.187, 8.526, 9.22], [3.147, 9.138, 7.216], [6.328, 9.333, 6.519], [4.113, 6.501, 2.538], [0.881, 7.813, 9.045], [2.707, 10.169, 10.205]], "O": [[9.516, 4.416, 1.945], [7.461, 7.316, 10.263], [7.808, 1.9, 8.61], [2.571, 0.797, 3.579], [1.813, 8.07, 7.534], [4.652, 7.344, 4.045], [3.47, 10.251, 8.572], [6.999, 1.193, 0.876], [5.47, 7.279, 1.733], [4.906, 6.549, 9.774], [9.679, 7.933, 8.38], [0.445, 10.354, 4.789], [4.707, 8.345, 6.598], [5.355, 5.75, 6.081], [2.065, 2.627, 1.669], [6.469, 9.439, 4.77], [10.016, 6.806, 3.535], [1.618, 2.652, 8.322], [3.777, 3.099, 4.554], [4.02, 2.545, 7.425], [1.408, 4.597, 0.439], [8.221, 0.483, 6.299], [7.373, 3.672, 0.554], [8.028, 5.599, 6.883], [9.033, 4.22, 4.646], [1.374, 0.807, 0.005], [1.117, 8.982, 2.387], [4.859, 2.315, 2.283], [0.246, 0.514, 7.34], [3.397, 4.77, 8.719], [5.078, 1.488, 9.936], [2.882, 10.264, 5.966], [6.254, 4.023, 3.813], [9.461, 4.794, 9.766], [5.949, 0.57, 7.24], [2.495, 6.504, 1.921], [7.755, 1.606, 3.81], [9.71, 2.387, 0.247], [8.885, 9.41, 3.298], [1.127, 6.005, 8.642], [6.003, 4.442, 8.521], [3.941, 4.755, 2.707], [1.479, 2.098, 5.664], [7.074, 3.007, 6.273], [8.727, 9.988, 9.89], [7.422, 8.364, 7.521], [2.021, 8.561, 10.213], [4.789, 4.073, 0.362], [5.609, 9.072, 10.14], [10.414, 1.208, 2.313], [6.195, 9.726, 2.361], [9.24, 8.377, 5.59], [3.788, 0.059, 1.14], [1.317, 4.456, 3.619], [10.38, 6.086, 6.343], [7.472, 7.256, 3.76], [0.229, 6.973, 0.26], [2.856, 6.683, 5.695], [9.871, 3.102, 6.984], [2.162, 4.428, 6.544]], "Si": [[7.353, 1.565, 7.137], [1.946, 0.604, 4.999], [0.444, 5.493, 10.022], [8.918, 7.87, 3.987], [4.836, 4.95, 9.485], [0.606, 2.065, 7.203], [5.908, 7.544, 0.121], [4.807, 3.535, 3.41], [2.869, 3.577, 7.806], [0.693, 1.809, 1.03], [4.414, 6.955, 5.662], [8.915, 3.894, 0.57]]}}, "structure_relaxed_by_dft": {"cubic_cell_side_angstrom": 10.424, "positions_angstrom": {"Al": [[8.297, 1.16, 10.122], [7.309, 0.016, 3.513], [2.23, 4.533, 1.953], [1.432, 7.75, 1.291], [6.461, 4.72, 6.915], [9.717, 10.041, 6.148], [2.189, 3.642, 4.937], [5.885, 2.708, 0.583], [0.067, 10.106, 3.015], [9.386, 4.613, 6.337], [8.857, 7.19, 6.943], [4.593, 1.173, 8.297], [10.026, 5.05, 3.427], [3.311, 1.394, 2.159], [5.615, 0.019, 0.757], [1.614, 6.272, 6.864], [6.064, 8.201, 3.321], [7.601, 3.141, 4.449], [8.178, 8.51, 9.207], [3.143, 9.12, 7.205], [6.309, 9.312, 6.511], [4.104, 6.49, 2.535], [0.881, 7.798, 9.022], [2.7, 10.146, 10.184]], "O": [[9.5, 4.422, 1.932], [7.462, 7.294, 10.25], [7.795, 1.889, 8.604], [2.565, 0.805, 3.569], [1.81, 8.054, 7.513], [4.646, 7.329, 4.038], [3.461, 10.233, 8.557], [6.985, 1.199, 0.88], [5.457, 7.269, 1.726], [4.9, 6.546, 9.74], [9.663, 7.925, 8.355], [0.441, 10.326, 4.78], [4.695, 8.326, 6.589], [5.329, 5.729, 6.073], [2.071, 2.623, 1.661], [6.461, 9.415, 4.764], [10.008, 6.794, 3.511], [1.611, 2.654, 8.316], [3.775, 3.094, 4.56], [4.011, 2.539, 7.405], [1.407, 4.574, 0.429], [8.217, 0.485, 6.287], [7.344, 3.682, 0.558], [8.001, 5.587, 6.862], [9.026, 4.207, 4.639], [1.367, 0.802, 0.004], [1.114, 8.981, 2.368], [4.854, 2.314, 2.282], [0.256, 0.496, 7.339], [3.392, 4.774, 8.692], [5.065, 1.496, 9.921], [2.886, 10.241, 5.952], [6.252, 4.023, 3.815], [9.436, 4.783, 9.726], [5.938, 0.566, 7.228], [2.488, 6.488, 1.908], [7.743, 1.604, 3.796], [9.686, 2.387, 0.243], [8.864, 9.388, 3.283], [1.13, 5.994, 8.616], [5.994, 4.422, 8.511], [3.934, 4.749, 2.715], [1.472, 2.092, 5.658], [7.064, 3.001, 6.263], [8.722, 9.962, 9.902], [7.405, 8.349, 7.515], [2.027, 8.536, 10.191], [4.759, 4.075, 0.372], [5.613, 9.062, 10.111], [10.39, 1.224, 2.317], [6.181, 9.705, 2.354], [9.215, 8.356, 5.576], [3.782, 0.053, 1.136], [1.314, 4.437, 3.604], [10.35, 6.077, 6.329], [7.454, 7.225, 3.754], [0.223, 6.958, 0.255], [2.836, 6.669, 5.664], [9.841, 3.091, 6.98], [2.146, 4.422, 6.526]], "Si": [[7.343, 1.559, 7.128], [1.941, 0.599, 4.989], [0.444, 5.475, 9.992], [8.9, 7.848, 3.974], [4.824, 4.944, 9.466], [0.601, 2.053, 7.198], [5.905, 7.532, 0.12], [4.805, 3.53, 3.415], [2.859, 3.576, 7.786], [0.691, 1.816, 1.025], [4.395, 6.94, 5.648], [8.889, 3.897, 0.562]]}}, "run_times": ["melt and quench on the learned potential PET-MAD-S 1.6 (with VASP's single points, to correct its pressure), 4 runs (96 to 104 atoms): 2,760 to 6,846 s each on 4 vCPUs (AMD EPYC, Intel Xeon).", "r²SCAN+rVV10 relaxation in VASP, 6 runs (96 to 104 atoms): 166 to 361 s each on 16 vCPUs (AMD EPYC, Intel Xeon).", "r²SCAN response to a field in VASP, 4 runs (96 to 104 atoms): 445 to 1,262 s each on 16 vCPUs (AMD EPYC, Intel Xeon).", "r²SCAN+rVV10 force constants in VASP, 4 runs (96 to 104 atoms): 507 to 585 s each on 16 vCPUs (AMD EPYC).", "r²SCAN+rVV10 elastic constants in VASP, 6 runs (96 to 104 atoms): 587 to 1,052 s each on 16 vCPUs (AMD EPYC, Intel Xeon).", "HSE06 levels in VASP, 4 runs (96 to 104 atoms): 91 to 320 s each on 16 vCPUs (AMD EPYC, Intel Xeon).", "r²SCAN optical spectrum in VASP, 4 runs (96 to 104 atoms): 332 to 677 s each on 16 vCPUs (AMD EPYC).", "melt and quench on the learned potential PET-MAD-S 1.6, 2 runs (96 atoms): 2,805 to 2,963 s each on 4 vCPUs (Intel Xeon)."]}